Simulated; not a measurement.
{"formula": "K2NaCo(NO2)6", "space_group": "Fm-3", "property": "lattice thermal conductivity", "of": {"temperature_K": 300}, "method": {"name": "the phonons' Boltzmann equation with three-phonon, four-phonon and isotope scattering, and wave-like tunnelling between branches, on forces from r²SCAN+U", "program": "The DFT code, phono3py 4.13 and FourPhonon 1.3, with our own scripts for the force constants", "known_error": "In our tests near 300 K, some in PBEsol, crystals that were too anharmonic for this method or had imaginary modes came out at 0.3 to 4 times the measured value."}, "notes": ["K and Na are ordered here on sites with like surroundings, over which a real sample may mix them at random. The conductivity is the ordered model's. Scattering by disorder is left out, so the disordered alloy's may be several times lower, above all where it mixes unlike masses.", "Wavevectors q are in the reciprocal axes of the conventional cell.", "The remaining notes are on the crystal's structure and ground state.", "In a compound of low-spin Fe, Co or Ni without moments, the gap in r²SCAN+U can be too wide as well as too narrow."], "caution": "Some of these results are doubtful; see the notes after them.", "structure": {"cell": {"a": 10.186}, "sites": [["K", "8c", 0.25, 0.25, 0.25], ["Na", "4a", 0, 0, 0], ["Co", "4b", 0.5, 0.5, 0.5], ["N", "24e", 0.3084, 0, 0], ["O", "48h", 0, 0.1047, 0.2474]], "relaxed_in": "r²SCAN+U (U = 2.3 eV on Co)", "starting_structure": "a calculated one from the Materials Cloud three-dimensional crystals database, as copied in the data set Massive Atomic Diversity"}, "values": {"conductivity_W_per_m_K": null}, "ground_state": {"method": "r²SCAN+U", "program": "dft", "energy_above_hull_meV_per_atom": 99, "magnetic_order": "none"}, "notes_on_the_results": {"notes": ["The conductivity isn't settled, since the calculation gives its phonons a mean width of 20.5% of their frequencies, counting none as over 100%, which is too wide for the method, whose limit is 8%. That width may be the method's error, since the crystal has stiff bonds, with phonons up to 1468 cm⁻¹, and where such bonds swing, as in a molecular ion, this method can overstate four-phonon scattering. Without four-phonon scattering, whose calculated rates are unsure once they are so high, the mean width would be 2.6%. The fitted force constants give no imaginary phonon.", "The solution itself came to 0.88 W/(m K), as a mean over directions. That and the figures below may be far off, and count as no values. In our tests, crystals that were too anharmonic mostly came out at 0.4 to 0.9 times their measured conductivities, but CuI at 4 times. The force constants were fitted to the forces in 48 randomly displaced supercells, with Born charges found by perturbation theory with r²SCAN+U.", "The heat capacity is 2.32 MJ/(m³ K). In displacements as large as classical thermal motion's, the cubic forces are 14% of the harmonic ones. The strongest bonds set that figure, which says little of a loosely held atom. Over all the modes, most of which carry little heat, the phonons' widths are on average 20.5% of their frequencies, and would be 2.6% without four-phonon scattering. Four-phonon collisions make 25% of the scattering of those that carry the heat.", "Half of the heat is carried by phonons below 51 cm⁻¹, and nine tenths below 79, in a spectrum that reaches 1468 and whose widest gap runs from 857 to 1350. Half is carried by free paths of over 6.8 nm, in modes that hold 0.91% of the heat capacity. Half is carried by phonons that are faster than 2.5 km/s, and half by those that live longer than 2.4 ps. These medians follow whichever modes still carry the heat, so more scattering can raise them.", "By frequency, 14% of the heat is carried below 30 cm⁻¹, and from there, in steps of 10 cm⁻¹, the shares are 20, 11, 20, 18, 5, 4 and 2%, with 5% above 100. By branch, counted from the lowest at each wavevector, the first 6 carry 26, 34, 32, 1, 1 and 1%, and the other 60 together 5%.", "These are the 8 modes with the largest shares of the heat on this mesh of 343 wavevectors, each with its number of equivalent wavevectors, its frequency, speed and lifetime, and their joint share: branch 3 at q = (1/7, 1/7, 1/7), ×8, 36 cm⁻¹, 4.3 km/s, 4.9 ps, 10.6%; branch 3 at q = (3/7, 1/7, 1/7), ×24, 65 cm⁻¹, 3.5 km/s, 2.0 ps, 6.3%; branch 3 at q = (2/7, 2/7, 0), ×12, 56 cm⁻¹, 3.8 km/s, 2.4 ps, 4.7%; branch 1 at q = (2/7, 0, 0), ×6, 24 cm⁻¹, 2.6 km/s, 8.3 ps, 4.5%; branch 1 at q = (3/7, 1/7, 1/7), ×24, 39 cm⁻¹, 2.4 km/s, 3.1 ps, 4.3%; branch 2 at q = (3/7, 1/7, 1/7), ×24, 40 cm⁻¹, 2.5 km/s, 2.6 ps, 4.1%; branch 2 at q = (2/7, 0, 0), ×6, 24 cm⁻¹, 2.5 km/s, 7.2 ps, 3.9%; branch 2 at q = (2/7, 2/7, 0), ×12, 34 cm⁻¹, 2.5 km/s, 4.4 ps, 3.8%. The modes nearest Γ also stand for the longer waves that the mesh misses, so their shares, and those of the lowest frequencies, depend on the mesh. The four-phonon rates are sampled at random, so the lifetime and share of a mode that is scattered mostly that way can be far off.", "It would be 42% higher without four-phonon scattering, the same with one isotope of each element, and 1% higher by relaxation times. Tunnelling between modes gives 35% of it, or 0.31 W/(m K), which is left out of the shares of the heat above. Our own correction for the longest sound waves, which phono3py's mesh samples poorly, gives 10% of the conductivity. In grains of 100 nm, whose walls scatter every phonon, it is 0.82 W/(m K), or 93% as much. That includes 0.31 W/(m K) of tunnelling, which was calculated again with the walls' scattering added to the modes' widths. Of the heat in those grains, tunnelling aside, half is carried below 53 cm⁻¹ and nine tenths below 80, and the lowest three branches carry 92%. Tunnelling isn't calculated again for the mean values without four-phonon scattering and with one isotope of each element, but is held at 0.31 W/(m K).", "By the fitted force constants, the lowest optical mode at Γ is 99 cm⁻¹, with 82% of its kinetic energy on K and 15% on O; and the lowest mode of the waves that double the cell, at L, is 58 cm⁻¹, moving the atoms mostly across the wavevector, with 45% of its kinetic energy on O, 20% on N, 19% on K and 16% on Co. A mode can be low because its atoms are heavy, so these shares needn't show which atom is held most loosely.", "At 300 K its phonons are strongly damped. Heat then also shifts their frequencies, which is left out, and can change the value by a third or more. The widths and the four-phonon share may be too high, and the conductivity too low, since the crystal has stiff bonds, with phonons up to 1468 cm⁻¹, and where such bonds swing, as in a molecular ion, this method can overstate four-phonon scattering.", "A separate calculation of its harmonic spectrum, by frozen waves, found no imaginary mode at its own wavevectors."]}, "run_times": {"this_property": ["Drawing of randomly displaced supercells: 2 s on 4 vCPUs (AMD EPYC).", "r²SCAN+U single point, 32 runs: from 7 s (110 atoms, 2 k-points) to 20 s (110 atoms, 2×2×2 k-mesh) on 16 vCPUs (AMD EPYC), summing to 6.2 min.", "r²SCAN+U single point, 20 runs: from 15 s to 22 s (both of those: 66 atoms, 4 k-points) on 4 vCPUs (AMD EPYC), summing to 6.4 min.", "r²SCAN+U DFPT permittivity and Born charges with their ground state (22 atoms, 4×4×4 k-mesh, further k-points of its own for the field's response): 20 s on 16 vCPUs (AMD EPYC).", "phono3py and FourPhonon, phonon Boltzmann transport with three-phonon scattering and randomly sampled four-phonon processes, after a fit of force constants to given forces (22 atoms, 343 three-phonon q-points): 3.9 min on 16 vCPUs (AMD EPYC).", "Together these used 3.2 vCPU-hours."]}}